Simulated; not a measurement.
{"formula": "HfRhSb", "space_group": "F-43m", "property": "Seebeck coefficient against doping and temperature", "of": {"carriers": "holes"}, "method": {"name": "Boltzmann equation at a constant relaxation time, on HSE06's bands with spin–orbit coupling, as our own script fitted them to its levels and r²SCAN's", "program": "The DFT code and BoltzTraP2 26.3.1", "known_error": "In our only tests with gaps over 1 eV in r²SCAN, on three oxides and TiCoSb, whose gaps reach 2.2 eV, it fell short of all 14 measured coefficients, typically by a third."}, "notes": ["BoltzTraP2 interpolated the bands from 168 k-points that symmetry leaves distinct, and misses further points near the edges by about 3 meV.", "In an intermetallic compound of a transition metal, HSE06 can make the gap far too wide.", "Each mass is that of one parabolic band with as many holes and the same conductivity or Seebeck coefficient.", "While one sign of carrier conducts, the coefficient depends on how the relaxation time changes with energy, and not on its length. The second set of values has scattering in proportion to the density of states, which in doped crystals missed measurements by more, nearly always falling short, and sometimes had the wrong sign.", "The highest power factor is sought among the dopings of 10¹⁷ to 10²¹ per cm³ that give the coefficient the carriers' own sign, and leave the Fermi level within 0.5 eV of the gap.", "Doping only moves the Fermi level in the static crystal's bands, which is crude at 10²¹ per cm³. Phonon drag and polarons are left out, and whether the crystal can be so doped or so heated isn't calculated.", "The remaining notes are on the crystal's structure and ground state.", "The gap in r²SCAN is typically 20 to 30% too narrow, by our tests."], "caution": "The crystal's structure or ground state is in some doubt; see the notes after the results.", "values": {"net_doping_per_cm3": [1e+18, 1e+19, 1e+20, 1e+21], "seebeck_coefficient_microvolt_per_K": {"300 K": [524, 328, 154, 41], "600 K": [623, 426, 234, 80], "900 K": [677, 480, 285, 116]}, "seebeck_coefficient_with_scattering_by_density_of_states_microvolt_per_K": {"300 K": [462, 268, 107, 19], "600 K": [563, 366, 181, 42], "900 K": [617, 420, 227, 64]}, "conductivity_over_relaxation_time_1e18_per_ohm_m_s": {"300 K": [0.05, 0.5, 5.1, 49], "600 K": [0.051, 0.51, 5.1, 48], "900 K": [0.05, 0.5, 4.9, 46]}, "undoped_seebeck_coefficient_microvolt_per_K": {"900 K": 244}, "undoped_seebeck_coefficient_with_scattering_by_density_of_states_microvolt_per_K": {"900 K": 606}, "undoped_conductivity_over_relaxation_time_1e18_per_ohm_m_s": {"900 K": 0.0025}, "undoped_carriers_of_each_sign_per_cm3": {"900 K": 3.3e+16}, "fermi_level_below_the_valence_band_top_eV": {"300 K": [-0.09, -0.03, 0.05, 0.26], "600 K": [-0.24, -0.12, 0.02, 0.25], "900 K": [-0.41, -0.23, -0.04, 0.23]}, "conductivity_mass_in_electron_masses": {"300 K": [0.56, 0.56, 0.56, 0.57], "600 K": [0.56, 0.56, 0.55, 0.59], "900 K": [0.57, 0.57, 0.57, 0.62]}, "seebeck_mass_in_electron_masses": {"300 K": [1.3, 1.3, 1.4, 1.4], "600 K": [1.4, 1.4, 1.4, 1.4], "900 K": [1.4, 1.4, 1.4, 1.4]}, "highest_power_factor_over_relaxation_time_1e10_W_per_m_K2_s": {"300 K": 13, "600 K": 36, "900 K": 63}, "doping_at_that_power_factor_per_cm3": {"300 K": 2e+20, "600 K": 4e+20, "900 K": 7e+20}, "seebeck_coefficient_at_that_power_factor_microvolt_per_K": {"300 K": 112, "600 K": 136, "900 K": 140}, "gap_of_these_bands_eV": 1.44}, "structure": {"cell": {"a": 6.265}, "sites": [["Hf", "4a", 0, 0, 0], ["Rh", "4c", 0.25, 0.25, 0.25], ["Sb", "4b", 0.5, 0.5, 0.5]], "relaxed_in": "r²SCAN", "starting_structure": "a calculated one from the Open Quantum Materials Database"}, "ground_state": {"method": "r²SCAN", "program": "dft", "energy_above_hull_meV_per_atom": 0, "magnetic_order": "none"}, "notes_on_the_results": {"notes": ["The bands are r²SCAN's, corrected by a fit to HSE06's own levels at 51 k-points. Near the edges the fit misses a point that is left out of it by about 2 meV, on average.", "The bands have a gap of 1.44 eV, against a gap of 1.21 eV in r²SCAN with spin–orbit coupling.", "Within 0.3 eV of their top, the valence bands have maxima at Γ (one valley, shared by 2 bands) and at Γ (one valley, 0.07 eV lower).", "The undoped values hang on the gap, and the coefficient above all on the assumption that electrons and holes have the same relaxation time. At 900 K they hold only for a perfect crystal, since a real one's defects can outnumber so few carriers. At 300 and 600 K the gap is too wide for the sums to give them.", "The remaining notes are on the crystal's structure and ground state.", "Learned potentials relaxed some other structures of this formula and put them higher, and DFT didn't calculate them, so one may still be lower."]}, "run_times": {"this_property": ["r²SCAN+SOC single point with band energies, 6 runs (3 atoms, 5×5×5 k-mesh): from 7 s (bands at 10 k-points) to 20 s (bands at 110 k-points) on 4 vCPUs, summing to 70 s.", "Gaussian-process model of a hybrid's correction to the bands, 3 runs: 1 to 2 s each on 4 vCPUs (Intel Xeon), summing to 5 s.", "HSE06+SOC single point with band energies, 2 runs (3 atoms, 5×5×5 k-mesh, light settings): 27 s (bands at 18 k-points) and 43 s (bands at 23 k-points) on 16 vCPUs (AMD EPYC).", "BoltzTraP2, band interpolation and Boltzmann transport (3 atoms, 10 bands, 168 irreducible k-points): 11 s on 4 vCPUs (Intel Xeon).", "BoltzTraP2, band interpolation and search for valleys (3 atoms, 10 bands, 168 irreducible k-points): 6 s on 4 vCPUs (Intel Xeon).", "Together these used 25 vCPU-minutes."]}}